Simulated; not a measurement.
{"formula": "Mg30CoAlO32", "space_group": "P4/mmm", "property": "Bader charges", "method": {"name": "r²SCAN+U (U = 2.3 eV on Co), with Bader's analysis of the density", "program": "our DFT code", "known_error": "In our tests on over 100 crystals, our DFT code's and VASP's mean charges of an element differed by 0.01 e in the median, and by about 0.3 e at most, in perchlorates, where our DFT code's match a calculation with all the electrons."}, "notes": ["A Bader charge is not an oxidation state: in a salt it's usually smaller, and in an alloy it also counts how the atoms share the space.", "Our own script averages the atoms' charges, and gives any maximum of the density on a bond between two like atoms of a non-metal or metalloid to those atoms.", "The remaining notes are on the crystal's structure and ground state.", "In our tests on oxides, the gap in r²SCAN with a U missed measured ones by 0.5 eV on average, and was about as often too wide as too narrow.", "r²SCAN+U can choose the wrong magnetic order, or give one to a crystal that really has none."], "caution": "The crystal's structure or ground state is in some doubt; see the notes after the results.", "values": {"mean_charges_e": {"Mg": 1.74, "Co": 0.68, "Al": 2.57, "O": -1.74}, "mean_basin_volumes_Å3": {"Mg": 4.4, "Co": 11.1, "Al": 3.3, "O": 13.9}}, "structure": {"cell": {"a": 8.399, "c": 8.409}, "sites": [["Mg", "1a", 0, 0, 0], ["Mg", "1b", 0, 0, 0.5], ["Mg", "2e", 0, 0.5, 0.5], ["Mg", "2f", 0, 0.5, 0], ["Mg", "4j", 0.2521, 0.2521, 0], ["Mg", "4k", 0.2499, 0.2499, 0.5], ["Mg", "8s", 0.2503, 0, 0.2488], ["Mg", "8t", 0.2518, 0.5, 0.2463], ["Co", "1c", 0.5, 0.5, 0], ["Al", "1d", 0.5, 0.5, 0.5], ["O", "2g", 0, 0, 0.2515], ["O", "2h", 0.5, 0.5, 0.2773], ["O", "4i", 0, 0.5, 0.2542], ["O", "4l", 0.2489, 0, 0], ["O", "4m", 0.2516, 0, 0.5], ["O", "4n", 0.2399, 0.5, 0], ["O", "4o", 0.2621, 0.5, 0.5], ["O", "8r", 0.2506, 0.2506, 0.2506]], "relaxed_in": "r²SCAN+U (U = 2.3 eV on Co)", "starting_structure": "a calculated one from the Materials Project"}, "ground_state": {"method": "r²SCAN+U", "program": "our DFT code", "energy_above_hull_meV_per_atom": 27, "magnetic_order": "ferromagnetic", "kind_of_order_is_decided_in_this_method": false}, "notes_on_the_results": {"notes": ["The remaining notes are on the crystal's structure and ground state.", "The lowest calculated mixture of competing phases rests on the fitted energy of Co, with which that metal's compounds are usually off by 0.1 eV for each of its atoms, and seldom by over 0.3. Alloys and other metal-rich compounds of Co are left out in r²SCAN+U, and one of them might lower the mixture.", "The magnetic order is undecided, since the lowest states are too close to rank with confidence. The spins lie 8.4 Å or more apart and hardly couple, so they would be paramagnetic at all but the lowest temperatures."]}, "run_times": {"this_property": ["Our DFT code, r²SCAN+U single point with Bader charges (64 atoms, 128 k-points, spin-polarised): 4.1 min on 16 vCPUs (Intel Xeon)."]}}